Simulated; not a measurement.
{"formula": "KH4F5", "space_group": "I4_1/a", "property": "doping limits", "method": {"name": "r²SCAN supercells of the charged native defects, at one k-point, corrected for their size, and set against HSE06's band edges", "program": "VASP 6.6.1, with our DFT code for the band edges and the permittivity, and pydefect 0.10.1 for the correction", "known_error": "Where two crystals' limits differed by 0.75 eV or more, the one with the lower value had reached the higher measured carrier density in 26 of 26 p-type pairs, mostly against three oxides, and 36 of 47 n-type ones, and in wide gaps the limits can be too hopeful by 0.7 eV or more."}, "notes": ["A limit is the Fermi level at which the first of these native defects costs nothing, and says nothing of whether a dopant dissolves or is shallow. The growth may be as rich in F as the element is at 0 K, and isn't limited by the hot gas.", "Aligned by the mean electrostatic potential, HSE06's valence-band top lies 1.17 eV below r²SCAN's, and its conduction-band bottom 0.29 eV above r²SCAN's, whose gap is 8.48 eV with the supercell's settings. HSE06 can make a gap this wide too narrow, and both limits too hopeful. In our tests the limits were up to 0.7 eV too hopeful in main-group oxides and nitrides, and the gaps fell shortest in salts, while those of titanates and a tantalate were about right. The chemical potentials are bounded by the crystal's competing phases, calculated in our DFT code with r²SCAN at 0 K, and by H₂ at 1000 K and 1 bar, with free energies from CODATA and the NIST-JANAF tables. Any lower form of its own formula is ignored.", "The remaining notes are on the crystal's structure and ground state.", "The gap of a halide in r²SCAN is typically 25 to 35% too narrow, by our tests."], "caution": "The crystal's structure or ground state is in some doubt; see the notes after the results.", "structure": {"origin_choice": 2, "cell": {"a": 6.215, "c": 12.791}, "sites": [["K", "4a", 0, 0.25, 0.125], ["H", "16f", 0.1218, 0.0961, 0.6885], ["F", "4b", 0, 0.25, 0.625], ["F", "16f", 0.2045, 0.4927, 0.2714]], "relaxed_in": "r²SCAN", "starting_structure": "a measured one from the Crystallography Open Database"}, "values": {"host_band_gap_eV": 9.95, "p_type_limit_above_valence_band_eV": null, "n_type_limit_below_conduction_band_eV": null, "growth_for_these_limits": "the best for each doping", "are_only_lower_bounds": true}, "ground_state": {"method": "r²SCAN", "program": "our DFT code", "energy_above_hull_meV_per_atom": 0, "magnetic_order": "none"}, "notes_on_the_results": {"notes": ["The limits are from vacancies of K, H and F; interstitial K, H and F; the antisites F on K, F on H and K on F. Net charges are in brackets, with any spin. With its electrons paired, each is taken at its usual charges, or, if it has none, at growing charges of both signs, up to one that is too great for it, and beyond 4 only as far as its ions' full charges lead. Unpaired electrons are tried where one of those states has a level for them. A listed state needn't be the defect's stable one anywhere in the gap, and at a high charge may include carriers that the host traps beside it. The supercell has 100 atoms, and its images lie 11.7 Å apart. There, at one mean-value k-point, away from Γ, VASP relaxed 49 defect structures with PBEsol, and then, with r²SCAN, each defect's best at each charge that it held. A relaxation stops, often at its first step in the second functional, once it is predicted to gain under 4 meV more in the first or 8 meV in the second, and that gain is counted. One that runs out of steps may have up to 50 meV left. The size correction (after Kumagai and Oba) uses a static permittivity of 3.5 to 3.9 by axis.", "p-type limit: not settled, since a calculation gave no energy for interstitial F (+), which might pin first. The structures that did settle put it at 1.51 eV or more, counted from the valence-band top into the gap. With the Fermi level at that value, the F vacancy (+) costs nothing. This is with chemical potentials, counted from the elements at 0 K, of −6.85 eV for K, −3.29 eV for H and 0.00 eV for F, in equilibrium with F₂ and solid HF from our own calculations.", "In that growth, with the Fermi level at the valence-band top, the formation energies, in the order in which the donors would pin it, are −1.51 eV for the F vacancy (+), −1.37 eV for interstitial H (+), −1.01 eV for interstitial K (+) and −1.60 eV for K on F (2+). For a lower form of K on F (2+) there is only a rough estimate from PBEsol, by which it would pin the Fermi level later. Around the F vacancy (+), one H atom nearby moves 1.0 Å, and then has 1 F at 0.96 Å, while 3 other H atoms move 1.0 Å.", "n-type limit: not settled, since the atoms didn't settle around one form of F on H (2−), which might pin first. The structures that did settle put it at 3.24 eV or more, counted from the conduction-band bottom into the gap. With the Fermi level at that value, the K vacancy (−) costs nothing. This is with chemical potentials, counted from the elements at 0 K, of −3.93 eV for K, −0.71 eV for H and −2.65 eV for F, in equilibrium with H₂ gas at 1000 K and 1 bar and solid KH₃F₄ from the Materials Project.", "In that growth, with the Fermi level at the conduction-band bottom, the formation energies, in the order in which the acceptors would pin it, are −3.24 eV for the K vacancy (−), −3.08 eV for the H vacancy (−), −5.58 eV for F on K (2−), −5.42 eV for F on H (2−), −2.41 eV for interstitial F (−), −0.77 eV for the F vacancy (−), −0.52 eV for K on F (2−), 0.08 eV for F on K (−, spin 1/2) and 0.86 eV for interstitial H (−). For K on F (4−) there is only a rough estimate from PBEsol, by which it would pin the Fermi level later. Around the K vacancy (−), its 8 nearest F (at first 2.72 Å away) move about 0.2 Å outwards, and its 8 nearest H (at first 3.29 Å away) move about 0.05 Å outwards.", "F on K (2+), F on K (+), F on H (2+), F on H (+), K on F (4+) and K on F (3+) are left out, since each doesn't hold that charge here, and takes electrons from the valence band or from distant atoms. F on K (4−), F on K (3−), F on H (4−) and F on H (3−) are left out, since each doesn't hold that charge here, and gives electrons to the conduction band or to distant atoms. F on H (−) and K on F (−) are left out, since each gave no energy, so a limit may in truth lie deeper in the gap. Whether a defect holds a charge was tested only in PBEsol or r²SCAN, so a state that is left out might be held with the Fermi level between r²SCAN's band edge and HSE06's. One of the runs for each of F on H (2+) and K on F (4+) gave no usable energy, so a cheaper form may have been missed.", "The remaining notes are on the crystal's structure and ground state.", "Its volume ends 8% smaller than in the measured structure from which it began, which is beyond the usual error."]}, "run_times": {"this_property": ["Our DFT code, r²SCAN single point, 2 runs (20 atoms): 7 s (36 k-points) and 15 s (144 k-points) on 4 vCPUs (AMD EPYC).", "Our DFT code, HSE06 single point with band energies (20 atoms, 3×3×3 k-mesh, bands at 1 k-point): 23 s on 16 vCPUs (AMD EPYC).", "Our DFT code, r²SCAN single point with band energies (20 atoms, 75 k-points, bands at 4 k-points): 7 s on 4 vCPUs (AMD EPYC).", "Our DFT code, r²SCAN DFPT Γ-point phonons, permittivity and Born charges with their ground state (20 atoms, 36 k-points, further k-points of its own for the field's response): 20 s on 16 vCPUs (AMD EPYC).", "pydefect, finite-size charge corrections, 56 runs: 2 to 3 s each on 4 vCPUs, summing to 2.2 min.", "Our DFT code, r²SCAN DFPT permittivity and Born charges with their ground state (20 atoms, 36 k-points, further k-points of its own for the field's response): 9 s on 16 vCPUs (AMD EPYC).", "Our DFT code, RPA@r²SCAN dielectric matrix at one q-point with its ground state (20 atoms, 4 k-points, 1,031 empty bands, 150 eV screening cutoff): 26 s on 16 vCPUs (AMD EPYC).", "Our DFT code, DD-RSH-CAM single point (20 atoms, 3×3×3 k-mesh): 26 s on 16 vCPUs (AMD EPYC).", "Our DFT code, DD-RSH-CAM's screened stand-in single point with band energies (20 atoms, 3×3×3 k-mesh, bands at 1 k-point): 35 s on 16 vCPUs (AMD EPYC).", "Its runs, timed or not, include those on the perfect crystal, and any on an element, but not those behind its hull of competing phases."]}}